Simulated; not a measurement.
{"material": "I4/mmm WSi₂(001) on C2/m TiO(20-1)", "family": "joints between two conductors", "design": {"substrate": "TiO", "film": "WSi2", "fit": 1}, "method": "One abrupt interface between two stoichiometric slabs in vacuum, at 0 K, with the film strained to the substrate. Indices are on the axes of each space group's standard setting. Each crystal was relaxed beforehand in r²SCAN+rVV10 in VASP. The learned potential PET-MAD ranked its faces and endings, and with D3 chose the arrangement, and but for magnetic metals and some other magnets set the film's thinning and inner displacements and each slab's far face, which DFT holds as they are. r²SCAN+rVV10 in our DFT code (PAW, 480 eV, dipole correction) relaxed up to 6 Å on each side of the interface, and the same atoms of each slab alone, for up to three pairs of endings. The values are those of the pair with the highest work of separation less the cost of its two cuts, which is the potential's less what the bare slabs gain in DFT.", "check_against_measurements": {"summary": "The works were compared with published values for 30 pairs. The 6 pairs of solid elements, whose values rest on estimated surface energies, were 0.27 J/m² off (root mean square), but the 24 of a metal on a carbide, nitride or boride, mostly measured as liquid drops and then raised by 28% (the median by which the solid metals' calculated surface energies exceed their liquids' measured surface tensions), were 1.3 J/m² too high on average, and their differences hardly beat predicting none (1.15 against 1.26 J/m²). The work functions of 41 faces, nearly all of elements, were 0.31 eV off, and 0.11 eV too low on average. Works between other compounds, and the distance, are unchecked. About a fifth of the library was added after this comparison: most of its magnets, ordered alloys and semimetals, every crystal of over 24 atoms, and those with Pr, Nd or a noble gas.", "properties": {"work of separation": {"bar": "missed, with an error in a change of 1.18 J/m², against a bar of 0.45 and 1.44 for predicting no change", "least_change_taken_as_resolved": "1.45 J/m²"}, "contact potential": {"bar": "missed, with an error in a change of 0.41 eV, against a bar of 0.30 and 0.82 for predicting no change", "least_change_taken_as_resolved": "0.45 eV"}}}, "warnings": ["Nothing tests how far the two crystals would react in time, or whether this interface could be grown. Other faces, endings or oxygen contents can give very different values."], "substrate": {"formula": "TiO", "space_group": "C2/m", "lattice_lengths_A": [9.291, 4.128, 5.825], "face": "(20-1)", "cells_in_the_ending": 1, "outer_planes_before_relaxing": "Ti₃O₂, TiO₃ at 2.1 Å, Ti at 2.3 Å", "on_the_relaxed_bare_face": "each element's outermost atom lies at a depth of 0.0 Å for O and 0.4 Å for Ti", "bare_work_function_eV": 2.82}, "film": {"formula": "WSi2", "space_group": "I4/mmm", "lattice_lengths_A": [3.204, 3.204, 7.795], "face": "(001)", "cells_in_the_ending": 1, "outer_planes_before_relaxing": "Si, W at 1.3 Å, Si at 2.6 Å", "on_the_relaxed_bare_face": "each element's outermost atom lies at a depth of 0.0 Å for Si and 1.4 Å for W", "note": "The lattice lengths are the unstrained crystal's, and the bare levels the strained film's.", "bare_work_function_eV": 4.66}, "fit": "8 cells of WSi₂(001) on 3 of TiO(20-1), with [1-10] along [132], in 77.7 Å² and 162 atoms; the film is strained by −2.1% and −3.4% in the plane and +1.1% along its normal", "values": {"work_of_separation_J_per_m2": 2.88, "shortest_distance_across_A": 2.48, "contact_potential_eV": 1.85}, "standard_errors": {}, "definitions": {"work_of_separation_J_per_m2": "The energy to part the interface into two relaxed slabs, with the film still strained.", "shortest_distance_across_A": "The shortest distance between an atom of the substrate and one of the film.", "contact_potential_eV": "The film's work function less the substrate's, on the bare faces that join."}, "search": ["the learned potential PET-MAD, with D3's dispersion, relaxed 32 placings of 2 pairs of endings, and has a work of separation of 2.89 J/m² for this one", "TiO ends, before relaxing and in one cell of its face, in Ti₃O₂, TiO₃ at 2.1 Å, Ti at 2.3 Å", "WSi₂ ends, before relaxing and in one cell of its face, in Si, W at 1.3 Å, Si at 2.6 Å"], "other_endings": ["in the same DFT with TiO ending in TiO₃, Ti at 0.3 Å, Ti₃O₂ at 2.2 Å, which ranks 0.81 J/m² behind: contact potential +2.12 eV and work of separation 2.05 J/m², with a bare work function of 2.54 eV for TiO and Si–Ti nearest across (its joined cell's furthest atom, of Ti, moved 0.56 Å)"], "bonding": "shortest distance across 2.48 Å (Si–Ti, the film's atom first); contacts within 1.17 times their covalent radii and 0.7 Å of both atoms' shortest: Si–Ti 25.7 per nm² at 2.48–3.11 Å", "structure": {"cell_A": [[6.192, 6.272, 0.0], [-6.192, 6.272, 0.0], [0.0, 0.0, 38.4]], "symbols": "Ti O O O Ti O Ti Ti Ti O Ti O O O Ti O Ti Ti Ti O Ti O O O Ti O Ti Ti Ti O Ti O O O Ti O Ti Ti Ti O Ti O O O Ti O Ti Ti Ti O Ti O O O Ti O Ti Ti Ti O Ti O O O Ti O Ti Ti Ti O Ti O O O Ti O Ti Ti Ti O Ti O O O Ti O Ti Ti Ti O Si W Si Si W Si Si W Si Si W Si Si W Si Si W Si Si W Si Si W Si Si W Si Si W Si Si W Si Si W Si Si W Si Si W Si Si W Si Si W Si Si W Si Si W Si Si W Si Si W Si Si W Si Si W Si Si W Si Si W Si", "substrate_atoms": 90, "positions_from_the_learned_potential_A": [[-4.13, 6.04, 7.76], [-0.0, 8.13, 7.67], [2.06, 10.4, 7.69], [-0.01, 0.03, 7.66], [2.06, 8.44, 7.8], [-4.13, 6.19, 9.73], [2.06, 10.32, 9.73], [-0.0, 8.33, 9.73], [-0.0, 12.51, 9.75], [-0.0, 10.41, 9.82], [2.06, 8.21, 11.69], [2.06, 10.34, 11.82], [-0.01, 12.48, 11.82], [-0.0, 8.34, 11.81], [0.0, 10.47, 11.93], [2.07, 8.29, 13.8], [-0.0, 12.44, 13.84], [2.06, 10.39, 13.87], [0.01, 8.34, 13.88], [-4.13, 6.23, 13.92], [0.01, 10.31, 15.79], [-0.02, 12.45, 15.94], [0.05, 8.31, 15.91], [-4.12, 4.23, 15.97], [0.08, 6.31, 15.94], [-0.03, 10.45, 17.82], [0.09, 8.33, 18.0], [-1.92, 6.33, 17.84], [2.07, 10.39, 18.29], [2.09, 8.32, 17.84], [4.12, 6.04, 7.76], [-4.13, 8.13, 7.67], [-2.07, 10.4, 7.69], [2.06, 6.3, 7.66], [-2.07, 8.44, 7.8], [4.13, 6.19, 9.73], [-2.07, 10.32, 9.73], [-4.13, 8.33, 9.73], [2.06, 6.24, 9.75], [2.06, 4.14, 9.82], [-2.07, 8.21, 11.69], [-2.06, 10.34, 11.82], [2.06, 6.21, 11.82], [-4.13, 8.34, 11.81], [2.06, 4.2, 11.93], [-2.06, 8.28, 13.81], [2.07, 6.17, 13.85], [-2.07, 10.38, 13.86], [-4.13, 8.34, 13.89], [4.13, 6.22, 13.88], [2.07, 4.01, 15.79], [2.09, 6.15, 15.98], [-4.14, 8.29, 15.97], [-2.06, 10.44, 15.93], [-4.16, 6.34, 16.03], [2.08, 4.12, 17.82], [-4.14, 8.29, 18.21], [5.95, 6.3, 18.0], [-2.08, 10.31, 18.07], [-1.99, 8.26, 17.84], [-0.0, 6.04, 7.76], [4.12, 8.13, 7.67], [-0.01, 4.13, 7.69], [-2.07, 6.3, 7.66], [-0.01, 2.16, 7.8], [-0.0, 6.19, 9.73], [-0.0, 4.05, 9.73], [4.12, 8.33, 9.73], [-2.07, 6.24, 9.75], [-2.07, 4.14, 9.82], [-0.0, 1.94, 11.69], [0.0, 4.07, 11.82], [-2.07, 6.21, 11.82], [4.13, 8.34, 11.81], [-2.06, 4.2, 11.93], [-0.0, 2.01, 13.81], [-2.06, 6.17, 13.83], [0.01, 4.11, 13.86], [4.13, 8.34, 13.88], [0.0, 6.22, 13.87], [-2.07, 4.05, 15.77], [-2.05, 6.18, 15.87], [4.1, 8.32, 15.9], [0.01, 4.18, 15.93], [4.1, 6.3, 15.96], [-2.01, 4.22, 17.8], [4.08, 8.37, 17.98], [2.13, 6.26, 18.16], [0.05, 4.05, 18.09], [-0.06, 2.01, 17.86], [0.62, 9.29, 30.74], [-0.94, 10.86, 29.39], [0.61, 9.29, 28.14], [-0.94, 10.86, 26.82], [0.61, 9.29, 25.5], [-0.93, 10.86, 24.19], [0.6, 9.27, 22.88], [-0.93, 10.87, 21.56], [0.68, 9.28, 20.33], [-2.48, 6.16, 30.74], [-4.03, 7.72, 29.39], [-2.48, 6.15, 28.14], [-4.03, 7.72, 26.82], [-2.49, 6.16, 25.5], [-4.03, 7.73, 24.2], [-2.47, 6.16, 22.87], [-4.03, 7.75, 21.63], [-2.65, 6.13, 20.23], [0.62, 6.16, 30.74], [-0.94, 7.72, 29.39], [0.61, 6.15, 28.14], [-0.94, 7.72, 26.82], [0.61, 6.16, 25.5], [-0.94, 7.72, 24.19], [0.59, 6.16, 22.86], [-0.95, 7.73, 21.56], [0.42, 6.17, 20.08], [3.71, 6.16, 30.74], [2.16, 7.72, 29.39], [3.71, 6.15, 28.14], [2.16, 7.72, 26.82], [3.71, 6.16, 25.5], [2.16, 7.72, 24.19], [3.74, 6.16, 22.86], [2.16, 7.67, 21.62], [3.84, 6.17, 20.07], [-2.48, 3.02, 30.74], [-4.03, 4.59, 29.39], [-2.48, 3.02, 28.14], [-4.03, 4.59, 26.82], [-2.49, 3.02, 25.5], [-4.03, 4.59, 24.2], [-2.47, 2.99, 22.87], [-4.03, 4.56, 21.63], [-2.55, 3.03, 20.31], [0.62, 3.02, 30.74], [-0.94, 4.59, 29.39], [0.61, 3.02, 28.14], [-0.94, 4.59, 26.82], [0.61, 3.02, 25.5], [-0.94, 4.59, 24.19], [0.61, 3.04, 22.88], [-0.94, 4.59, 21.57], [0.69, 3.05, 20.34], [-2.48, 9.29, 30.74], [2.16, 4.59, 29.39], [-2.48, 9.29, 28.14], [2.16, 4.59, 26.82], [-2.49, 9.29, 25.5], [2.16, 4.6, 24.2], [-2.47, 9.32, 22.88], [2.16, 4.64, 21.64], [-2.57, 9.3, 20.32], [-5.58, 6.16, 30.74], [-0.94, 1.45, 29.39], [-5.58, 6.15, 28.14], [-0.94, 1.45, 26.82], [-5.58, 6.16, 25.5], [-0.93, 1.45, 24.19], [-5.59, 6.16, 22.86], [-0.92, 1.45, 21.55], [-5.36, 6.15, 20.22]], "relaxed_positions_A": [[-4.13, 6.04, 7.76], [-0.0, 8.13, 7.67], [2.06, 10.4, 7.69], [-0.01, 0.03, 7.66], [2.06, 8.44, 7.8], [-4.13, 6.19, 9.73], [2.06, 10.32, 9.73], [-0.0, 8.33, 9.73], [-0.0, 12.51, 9.75], [-0.0, 10.41, 9.82], [2.06, 8.21, 11.69], [2.06, 10.34, 11.82], [-0.01, 12.48, 11.82], [-0.0, 8.34, 11.81], [0.0, 10.47, 11.93], [2.06, 8.3, 13.8], [-0.01, 12.45, 13.85], [2.04, 10.42, 13.87], [-0.0, 8.38, 13.88], [-4.14, 6.25, 13.92], [-0.02, 10.33, 15.77], [-0.07, 12.44, 15.98], [0.03, 8.36, 15.94], [-4.16, 4.33, 15.99], [0.08, 6.41, 15.97], [-0.06, 10.5, 17.83], [0.03, 8.41, 18.07], [-2.01, 6.41, 17.77], [2.05, 10.44, 18.28], [2.07, 8.37, 17.88], [4.12, 6.04, 7.76], [-4.13, 8.13, 7.67], [-2.07, 10.4, 7.69], [2.06, 6.3, 7.66], [-2.07, 8.44, 7.8], [4.13, 6.19, 9.73], [-2.07, 10.32, 9.73], [-4.13, 8.33, 9.73], [2.06, 6.24, 9.75], [2.06, 4.14, 9.82], [-2.07, 8.21, 11.69], [-2.06, 10.34, 11.82], [2.06, 6.21, 11.82], [-4.13, 8.34, 11.81], [2.06, 4.2, 11.93], [-2.07, 8.3, 13.8], [2.05, 6.18, 13.84], [-2.07, 10.41, 13.86], [-4.15, 8.37, 13.89], [4.12, 6.25, 13.92], [2.06, 4.02, 15.75], [2.09, 6.16, 16.0], [-4.19, 8.35, 15.97], [-2.08, 10.53, 15.92], [-4.23, 6.42, 16.02], [2.06, 4.19, 17.82], [-4.17, 8.38, 18.2], [5.84, 6.36, 18.14], [-2.12, 10.39, 18.09], [-2.07, 8.34, 17.79], [-0.0, 6.04, 7.76], [4.12, 8.13, 7.67], [-0.01, 4.13, 7.69], [-2.07, 6.3, 7.66], [-0.01, 2.16, 7.8], [-0.0, 6.19, 9.73], [-0.0, 4.05, 9.73], [4.12, 8.33, 9.73], [-2.07, 6.24, 9.75], [-2.07, 4.14, 9.82], [-0.0, 1.94, 11.69], [0.0, 4.07, 11.82], [-2.07, 6.21, 11.82], [4.13, 8.34, 11.81], [-2.06, 4.2, 11.93], [-0.01, 2.03, 13.8], [-2.07, 6.19, 13.81], [-0.0, 4.14, 13.86], [4.11, 8.38, 13.87], [-0.02, 6.25, 13.89], [-2.09, 4.07, 15.72], [-2.08, 6.17, 15.8], [4.1, 8.37, 15.9], [-0.01, 4.29, 15.95], [4.08, 6.41, 16.01], [-2.06, 4.28, 17.75], [4.07, 8.48, 18.02], [2.16, 6.33, 18.16], [0.0, 4.16, 18.1], [-0.09, 2.08, 17.89], [0.8, 9.39, 30.82], [-0.75, 10.96, 29.47], [0.8, 9.39, 28.22], [-0.75, 10.96, 26.9], [0.8, 9.4, 25.58], [-0.75, 10.96, 24.24], [0.79, 9.37, 22.94], [-0.75, 10.98, 21.61], [0.88, 9.35, 20.4], [-2.29, 6.26, 30.82], [-3.85, 7.83, 29.47], [-2.3, 6.26, 28.22], [-3.85, 7.83, 26.9], [-2.3, 6.26, 25.58], [-3.85, 7.83, 24.24], [-2.28, 6.26, 22.92], [-3.85, 7.84, 21.65], [-2.52, 6.24, 20.2], [0.8, 6.26, 30.82], [-0.75, 7.83, 29.47], [0.8, 6.26, 28.22], [-0.75, 7.83, 26.9], [0.8, 6.26, 25.58], [-0.75, 7.83, 24.23], [0.77, 6.26, 22.88], [-0.76, 7.84, 21.6], [-0.1, 6.28, 19.62], [3.9, 6.26, 30.82], [2.35, 7.83, 29.47], [3.9, 6.26, 28.22], [2.35, 7.83, 26.9], [3.89, 6.26, 25.58], [2.34, 7.82, 24.24], [3.94, 6.26, 22.94], [2.38, 7.79, 21.72], [3.96, 6.27, 20.09], [-2.29, 3.12, 30.82], [-3.85, 4.69, 29.47], [-2.3, 3.12, 28.22], [-3.85, 4.69, 26.9], [-2.3, 3.13, 25.58], [-3.85, 4.69, 24.25], [-2.29, 3.1, 22.93], [-3.86, 4.69, 21.66], [-2.41, 3.12, 20.35], [0.8, 3.12, 30.82], [-0.75, 4.69, 29.47], [0.8, 3.12, 28.22], [-0.75, 4.69, 26.9], [0.8, 3.13, 25.58], [-0.75, 4.7, 24.23], [0.79, 3.15, 22.93], [-0.76, 4.69, 21.6], [0.87, 3.18, 20.39], [-2.29, 9.39, 30.82], [2.35, 4.69, 29.47], [-2.3, 9.39, 28.22], [2.35, 4.69, 26.9], [-2.3, 9.4, 25.58], [2.34, 4.7, 24.24], [-2.29, 9.43, 22.93], [2.38, 4.74, 21.71], [-2.4, 9.41, 20.35], [-5.39, 6.26, 30.82], [-0.75, 1.55, 29.47], [-5.39, 6.26, 28.22], [-0.75, 1.56, 26.9], [-5.39, 6.26, 25.58], [-0.75, 1.56, 24.24], [-5.42, 6.26, 22.92], [-0.75, 1.54, 21.62], [-5.21, 6.26, 20.22]], "largest_force_eV_per_A": 0.03}, "run_times": ["structure search with the learned potential PET-MAD and D3 (162 atoms): 195 s on 16 vCPUs (Intel Xeon).", "r²SCAN+rVV10 relaxation of a slab in our DFT code, 5 runs (72 to 162 atoms): 56 to 467 s each on 16 vCPUs (AMD EPYC).", "r²SCAN+rVV10 single point of a slab in our DFT code, 5 runs (72 to 162 atoms): 50 to 387 s each on 16 vCPUs (AMD EPYC)."]}